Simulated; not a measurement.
{"formula": "Sc3Ni4Al2", "space_group": "C2/m", "property": "Bader charges", "method": {"name": "r²SCAN, with Bader's analysis of the density", "program": "our DFT code", "known_error": "In our tests on over 100 crystals, our DFT code's and VASP's mean charges of an element differed by 0.01 e in the median, and by about 0.3 e at most, in perchlorates, where our DFT code's match a calculation with all the electrons."}, "notes": ["Sites are numbered by element in the order of the structure's list, and are given only where an element's atoms differ by 0.05 e or more.", "A Bader charge is not an oxidation state: in a salt it's usually smaller, and in an alloy it also counts how the atoms share the space.", "Our own script averages the atoms' charges, and gives any maximum of the density on a bond between two like atoms of a non-metal or metalloid to those atoms.", "Electrons between the atoms, as in an electride, count as an atom's unless the density has a maximum there."], "values": {"mean_charges_e": {"Sc": 1.52, "Ni": -1.76, "Al": 1.25}, "charges_of_unlike_sites_e": {"Sc1": 1.61, "Sc2": 1.47}, "mean_basin_volumes_Å3": {"Sc": 11.4, "Ni": 21.1, "Al": 10.6}}, "structure": {"cell": {"a": 8.755, "b": 4.043, "c": 7.916, "beta": 94.46}, "sites": [["Sc", "2a", 0, 0, 0], ["Sc", "4i", 0.3681, 0, 0.6086], ["Ni", "4i", 0.0783, 0, 0.6339], ["Ni", "4i", 0.2793, 0, 0.9089], ["Al", "4i", 0.3272, 0, 0.2121]], "relaxed_in": "r²SCAN", "starting_structure": "a calculated one from the Alexandria database"}, "ground_state": {"method": "r²SCAN", "program": "our DFT code", "energy_above_hull_meV_per_atom": 60, "magnetic_order": "none"}, "run_times": {"this_property": ["Our DFT code, r²SCAN single point with Bader charges (9 atoms, 675 k-points): 17 s on 16 vCPUs (AMD EPYC)."]}}